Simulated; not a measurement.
{"formula": "YCoB5O10", "space_group": "P2_1/c", "property": "a calculation that gave no result", "of": {"calculation": "magnetocrystalline anisotropy", "settings": {"functional": "r2SCAN", "self-consistent": false}}, "method": {"name": "magnetocrystalline anisotropy, for the crystal as relaxed in r²SCAN+U (U = 2.3 eV on Co)", "program": "dft"}, "notes": ["The remaining notes are on the crystal's structure and ground state.", "In our tests on oxides, the gap in r²SCAN with a U missed measured ones by 0.5 eV on average, and was about as often too wide as too narrow.", "r²SCAN+U can choose the wrong magnetic order, or give one to a crystal that really has none."], "caution": "The crystal's structure or ground state is in some doubt; see the notes after the results.", "structure": {"cell": {"a": 8.539, "b": 7.595, "c": 12.262, "beta": 130.3}, "sites": [["Y", "4e", 0.0564, 0.1846, 0.2405], ["Co", "4e", 0.4697, 0.5958, 0.8701], ["B", "4e", 0.085, 0.6745, 0.6035], ["B", "4e", 0.1511, 0.6006, 0.9919], ["B", "4e", 0.278, 0.0322, 0.0558], ["B", "4e", 0.3392, 0.5742, 0.2547], ["B", "4e", 0.4769, 0.1878, 0.9107], ["O", "4e", 0.0247, 0.7301, 0.9784], ["O", "4e", 0.0964, 0.1098, 0.9195], ["O", "4e", 0.1135, 0.5531, 0.8715], ["O", "4e", 0.1929, 0.7069, 0.2287], ["O", "4e", 0.2302, 0.5277, 0.6474], ["O", "4e", 0.3126, 0.0911, 0.8013], ["O", "4e", 0.3076, 0.5328, 0.1231], ["O", "4e", 0.3281, 0.6255, 0.5097], ["O", "4e", 0.4216, 0.1519, 0.4279], ["O", "4e", 0.4554, 0.1483, 0.1387]], "relaxed_in": "r²SCAN+U (U = 2.3 eV on Co)", "starting_structure": "a measured one from the Crystallography Open Database"}, "ground_state": {"method": "r²SCAN+U", "program": "dft", "energy_above_hull_meV_per_atom": 0, "magnetic_order": "ferromagnetic", "kind_of_order_is_decided_in_this_method": false}, "notes_on_the_results": {"notes": ["The anisotropy is not settled, since the spins' response to spin–orbit coupling comes out unstable. An unstable response may be the method's fault, or the calculated collinear order may be no minimum.", "The remaining notes are on the crystal's structure and ground state.", "The magnetic order is undecided, since the lowest states are too close to rank with confidence."]}, "run_times": {"this_calculation": ["r²SCAN single point with force-theorem magnetic anisotropy, stopped by an error, 3 runs (68 atoms, 3×3×3 k-mesh, spin-polarised): 3.0 to 5.7 min each on 16 vCPUs (AMD EPYC), summing to 12 min."]}}